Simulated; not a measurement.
{"formula": "Na2CePaSe4", "space_group": "P2/m", "property": "band gap", "method": {"name": "HSE06, without phonons or spin–orbit coupling", "program": "dft", "known_error": "In our tests HSE06 left no gap in two magnets that are measured to have one of about 1 eV or more."}, "notes": ["The calculation keeps the crystal's symmetry, so it could miss a gap that needs orbitals or charges to order, or atoms to pair.", "The remaining notes are on the crystal's structure and ground state.", "Few compounds of Pa have been made, so a missing competing phase is likelier than usual.", "r²SCAN leaves the 4f electron of trivalent Ce at the Fermi level, which can make an insulator a metal. A partly filled 4f shell has several states in r²SCAN, and a calculation can end in one that is up to 0.1 eV per atom above the lowest.", "A partly filled 5f shell has several states in r²SCAN, and a calculation can end in one that is up to 0.1 eV per atom above the lowest, with another gap and another ranking of the magnetic orders.", "r²SCAN puts the filled 5f levels of protactinium too high and the empty ones too low, which can close a gap, and then makes its magnetic order unreliable.", "r²SCAN+rVV10 can give a metal moments that are too large, or that the real one lacks, and can choose the wrong order."], "caution": "The crystal's structure or ground state is in some doubt; see the notes after the results.", "structure": {"cell": {"a": 7.329, "b": 4.199, "c": 7.336, "beta": 109.26}, "sites": [["Na", "1a", 0, 0, 0], ["Na", "1e", 0.5, 0.5, 0], ["Ce", "1f", 0, 0.5, 0.5], ["Pa", "1g", 0.5, 0, 0.5], ["Se", "2m", 0.2556, 0, 0.7429], ["Se", "2n", 0.259, 0.5, 0.2589]], "relaxed_in": "r²SCAN+rVV10", "starting_structure": "a calculated one from the Alexandria database"}, "values": {"band_gap_eV": 0.0}, "ground_state": {"method": "r²SCAN+rVV10", "program": "dft", "energy_above_hull_meV_per_atom": 37, "band_gap_eV": 0.0, "band_gap_with_spin_orbit_eV": 0.0, "magnetic_order": "ferromagnetic", "kind_of_order_is_decided_in_this_method": false}, "notes_on_the_results": {"notes": ["It isn't counted as a half-metal in HSE06: the minority spin has a gap of 3.01 eV, but the Fermi level lies at or beyond its upper edge.", "The remaining notes are on the crystal's structure and ground state.", "The ground state's moments on protactinium are the spins alone, without the orbital moments that spin–orbit coupling brings. The real moments on protactinium, and their order, may be quite different, or they may vanish.", "The magnetic order is undecided, since the lowest states are too close to rank with confidence.", "Spin–orbit coupling takes the ground state's density of states at the Fermi level from 0.25 to 0.33 per eV per atom."]}, "run_times": {"this_property": ["HSE06 single point with band energies, 2 runs (8 atoms, 80 k-points, bands at 6 k-points, spin-polarised): 11 to 80 min each on 16 vCPUs (Intel Xeon).", "PBEsol+U single point, 3 runs (8 atoms, 12 k-points, spin-polarised): 33 to 92 s each on 4 vCPUs (Intel Xeon), summing to 3.1 min.", "PBEsol+U search for the lowest filling of the orbitals (8 atoms, 12 k-points, spin-polarised, light settings): 4.1 min on 4 vCPUs (Intel Xeon).", "HSE06 single point with band energies, with its SCF unconverged, 4 runs (8 atoms, 80 k-points, bands at 6 k-points, spin-polarised): 3.1 to 5.7 min each on 16 vCPUs (Intel Xeon), summing to 16 min.", "Together these used 29 vCPU-hours."]}}